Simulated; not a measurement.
{"formula": "LiVMoO4Cl", "space_group": "P2_1/m", "property": "electric field gradients and quadrupole couplings", "method": {"name": "r²SCAN+U (U = 1 eV on V and 2.7 eV on Mo)", "program": "dft", "known_error": "In our tests on 74 crystals, none a known magnet or with a U, 83 quadrupole couplings lay typically 10% from the measured ones, but small ones can be far off, and in four salts with nearly degenerate d orbitals Fe's Mössbauer splittings were mostly 1.6 to 3 times too large."}, "notes": ["The gradients are for atoms at rest. Vzz is the tensor's principal value of largest size. A coupling is the size of eQVzz/h, for the isotope's tabulated quadrupole moment Q (Stone, IAEA, INDC(NDS)-0833, 2021). A site's number counts its element's sites in the structure's order.", "The gradients are those of the magnetic state, whose order, uneven filling of the orbitals or slight distortion can give a site a gradient or an asymmetry that the structure's symmetry forbids. Where it makes a site's atoms differ, the largest is given. An NQR line leaves out the hyperfine field of that order, which would split it.", "The remaining notes are on the crystal's structure and ground state.", "In our tests on oxides, the gap in r²SCAN with a U missed measured ones by 0.5 eV on average, and was about as often too wide as too narrow.", "r²SCAN+U can choose the wrong magnetic order, or give one to a crystal that really has none."], "values": {"sites": {"Li": {"Vzz_1e21_V_per_m2": 0.134, "asymmetry": 0.71, "isotope": "7Li", "quadrupole_coupling_size_MHz": 0.13, "highest_NQR_line_MHz": 0.07}, "V": {"Vzz_1e21_V_per_m2": 5.67, "asymmetry": 0.04, "isotope": "51V", "quadrupole_coupling_size_MHz": 7.13, "highest_NQR_line_MHz": 1.53}, "Mo": {"Vzz_1e21_V_per_m2": 2.34, "asymmetry": 0.26, "isotope": "95Mo", "quadrupole_coupling_size_MHz": 1.24, "highest_NQR_line_MHz": 0.368}, "O1": {"Vzz_1e21_V_per_m2": 3.33, "asymmetry": 0.13, "isotope": "17O", "quadrupole_coupling_size_MHz": 2.06, "highest_NQR_line_MHz": 0.617}, "O2": {"Vzz_1e21_V_per_m2": 2.29, "asymmetry": 0.26, "isotope": "17O", "quadrupole_coupling_size_MHz": 1.42, "highest_NQR_line_MHz": 0.421}, "O3": {"Vzz_1e21_V_per_m2": 3.04, "asymmetry": 0.3, "isotope": "17O", "quadrupole_coupling_size_MHz": 1.88, "highest_NQR_line_MHz": 0.555}, "Cl": {"Vzz_1e21_V_per_m2": 9.03, "asymmetry": 0.13, "Vzz_axis": "along a (towards a neighbouring V)", "isotope": "35Cl", "quadrupole_coupling_size_MHz": 17.8, "highest_NQR_line_MHz": 8.95}}}, "structure": {"cell": {"a": 4.999, "b": 6.979, "c": 6.961, "beta": 91.5}, "sites": [["Li", "2a", 0, 0, 0], ["V", "2e", 0.3047, 0.25, 0.2457], ["Mo", "2e", 0.502, 0.25, 0.7602], ["O", "2e", 0.2512, 0.25, 0.9432], ["O", "2e", 0.3408, 0.25, 0.5347], ["O", "4f", 0.2925, 0.5429, 0.2123], ["Cl", "2e", 0.8031, 0.25, 0.2309]], "relaxed_in": "r²SCAN+U (U = 1 eV on V and 2.7 eV on Mo)", "starting_structure": "a calculated one from the Open Quantum Materials Database"}, "ground_state": {"method": "r²SCAN+U", "program": "dft", "energy_above_hull_meV_per_atom": 125, "magnetic_order": "antiferromagnetic"}, "notes_on_the_results": {"notes": ["By Löwdin's projections, Cl's p orbital along the axis of Vzz holds 1.77 electrons, and the two across it 1.93 each on average. These counts move charge from anions to cations, so they compare only between sites with like neighbours, and to about 0.03 electron. In our tests an imbalance of under 0.2 electron followed the gradient poorly."]}, "run_times": {"this_property": ["r²SCAN+U single point with electric field gradients (32 atoms, 96 k-points, spin-polarised): 22 s on 16 vCPUs (AMD EPYC).", "r²SCAN+U single point (32 atoms, 96 k-points, spin-polarised): 64 s on 16 vCPUs (Intel Xeon).", "Together these used 23 vCPU-minutes."]}}